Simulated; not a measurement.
{"formula": "Mg2Rh3Sn", "space_group": "Cmmm", "property": "relaxed structure and formation energy", "method": {"name": "r²SCAN", "program": "dft", "known_error": "On alloys and other crystals with few anions or none in our tests, it missed measured formation enthalpies by 0.05 eV per atom and volumes by 1.5% on average. Its competing phases and elements may have used any of our builds. Put on one zero, their energies agreed within 0.13 meV per atom in nine of ten, but about one magnetic run in fifty ended in another state."}, "notes": ["A learned potential took the relaxation's first steps, and DFT finished it. No distortion of lower symmetry was looked for, except any that an order of spins or orbitals brings, so the crystal may be unstable against one.", "The values with spin–orbit coupling rest on a further run, with no atom moved. All the others leave it out.", "The hull is built from a list of measured and predicted phases of these elements, in the same method. Most of those were relaxed by a learned potential and then loosely by DFT, which in a few left the potential's cell as it was.", "In our tests the cohesive energies of 22 transition metals missed by 0.4 eV per atom on average, and a compound carries its elements' errors in proportion.", "The states at the Fermi level are averaged over about 0.1 eV.", "A label such as Rh1 counts that element's sites, in the structure's order.", "The formation energy is relative to hcp Mg, fcc Rh and grey Sn.", "r²SCAN puts grey tin, the reference for Sn, about 0.1 eV per atom too far below white tin, the metal (against the real difference in Mehl et al., arXiv:2010.07168). So a metal's formation energy can be about 0.1 eV too high for each Sn atom, as our fit to measured intermetallics also finds, with a wide scatter. That changes its energy above the hull only where elemental Sn is a competing phase."], "values": {"formation_energy_eV_per_atom": -0.624, "energy_above_hull_meV_per_atom": 40, "cohesive_energy_eV_per_atom": 4.46, "band_gap_eV": 0.0, "states_at_fermi_level_per_eV_per_atom": 0.26, "unenhanced_sommerfeld_coefficient_mJ_per_K2_per_mol_of_atoms": 0.6, "density_g_per_cm3": 8.6, "volume_Å3_per_atom": 15.31, "magnetic_order": "none", "formation_energy_with_spin_orbit_eV_per_atom": -0.62, "band_gap_with_spin_orbit_eV": 0.0, "states_at_fermi_level_with_spin_orbit_per_eV_per_atom": 0.26, "dimensions_of_bonding": 3, "is_polar": false, "nearest_neighbours_Å": {"Rh–Sn": 2.68, "Mg–Rh": 2.7}, "neighbours": {"Mg": "8 Rh (2 at 2.70, 4 at 2.71 and 2 at 2.75 Å), 4 Mg (2 at 3.05 and 2 at 3.15 Å) and 2 Sn at 3.15 Å", "Rh1": "4 Sn at 2.71 Å, 4 Mg at 2.75 Å and 6 Rh (4 at 3.09 and 2 at 3.15 Å)", "Rh2": "2 Sn at 2.68 Å, 6 Mg (2 at 2.70 and 4 at 2.71 Å) and 6 Rh (2 at 3.09, 2 at 3.15 and 2 at 3.17 Å)", "Sn": "8 Rh (4 at 2.68 and 4 at 2.71 Å), 4 Mg at 3.15 Å and 2 Sn at 3.15 Å"}, "lowest_mixture_of_other_formulas": [{"formula": "Mg3Rh4Sn", "space_group": "P4/mmm", "share_of_atoms": 0.667, "formation_energy_eV_per_atom": -0.621, "structure_is_from": "OQMD"}, {"formula": "MgRh2Sn", "space_group": "Fm-3m", "share_of_atoms": 0.333, "formation_energy_eV_per_atom": -0.668, "structure_is_from": "the Materials Project"}], "energy_above_that_mixture_meV_per_atom": 12}, "structure": {"cell": {"a": 4.41, "b": 13.213, "c": 3.153}, "sites": [["Mg", "4i", 0, 0.3297, 0], ["Rh", "2c", 0.5, 0, 0.5], ["Rh", "4j", 0, 0.164, 0.5], ["Sn", "2a", 0, 0, 0]], "relaxed_in": "r²SCAN", "before_relaxation": {"source": "a calculated one from the Alexandria database", "space_group": "Cmmm", "cell": {"a": 4.456, "b": 13.325, "c": 3.178}, "sites": [["Mg", "4i", 0, 0.33, 0], ["Rh", "2c", 0.5, 0, 0.5], ["Rh", "4j", 0, 0.1644, 0.5], ["Sn", "2a", 0, 0, 0]]}}, "notes_on_the_results": {"notes": ["The crystal lies 40 meV per atom above another structure of this formula, one from OQMD in space group P-3m1. That structure has a formation energy of −0.664 eV per atom and 15.2 Å³ per atom, and is listed with 6 atoms in its primitive cell. On its own mesh of k-points, that structure's gap is zero in r²SCAN.", "No lower state came from starting with parallel spins."]}, "run_times": {"relaxation_and_ground_state": ["The learned potential PET-MAD, first guess at the structure, which DFT may not use (6 atoms): 10 s on 4 vCPUs (AMD EPYC).", "r²SCAN single point, 5 runs (6 atoms): from 5 s (336 k-points, light settings) to 16 s (972 k-points) on 4 vCPUs, summing to 53 s.", "r²SCAN relaxation (6 atoms, 384 k-points, 5 steps): 20 s on 4 vCPUs (Intel Xeon).", "r²SCAN single point with band energies (6 atoms, 486 k-points, bands at 382 k-points): 12 s on 16 vCPUs (Intel Xeon).", "r²SCAN single point with density of states (6 atoms, 243 k-points, 1,944-point k-mesh for the density of states): 8 s on 4 vCPUs (AMD EPYC).", "r²SCAN+SOC single point with density of states (6 atoms, 243 k-points, 1,944-point k-mesh for the density of states): 22 s on 16 vCPUs (Intel Xeon).", "Together these used 15 vCPU-minutes."]}}